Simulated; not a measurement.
{"formula": "Zn4B6O13", "space_group": "I-43m", "property": "point defect", "of": {"defect": "Al on Zn's site"}, "method": {"name": "HSE06 supercell at one k-point, with the atoms held where r²SCAN left them after a search in PBEsol, and corrected for its size", "program": "VASP 6.6.1, with our DFT code for the band gap and the permittivities, and pydefect 0.10.1 for the correction"}, "notes": ["Charges from +1 to −1 were calculated, in a supercell of 92 atoms whose images lie 10.6 Å apart. There, at one mean-value k-point, away from Γ, VASP relaxed twelve defect structures with PBEsol, and then, with r²SCAN, the best at each charge that the defect held. A relaxation stops, often at its first step in the second functional, once it is predicted to gain under 4 meV more in the first or 8 meV in the second, and that gain is counted. One that runs out of steps may have up to 50 meV left. The size correction (after Kumagai and Oba) uses a static permittivity of 7.3.", "Only the nearest neighbours are listed, so longer bonds may be left out.", "The remaining notes are on the crystal's structure and ground state.", "The gap in r²SCAN is typically 20 to 30% too narrow, by our tests."], "caution": "Some of these results are doubtful; see the notes after them.", "structure": {"cell": {"a": 7.462}, "sites": [["Zn", "8c", 0.1527, 0.1527, 0.1527], ["B", "12d", 0.25, 0.5, 0], ["O", "2a", 0, 0, 0], ["O", "24g", 0.14, 0.14, 0.4151]], "relaxed_in": "r²SCAN", "starting_structure": "a measured one from the Crystallography Open Database"}, "values": {"host_band_gap_eV": 5.48, "stable_charges": null, "transition_levels": [{"charges": "+1/-1", "above_valence_band_eV": null, "below_conduction_band_eV": null}]}, "ground_state": {"method": "r²SCAN", "program": "our DFT code", "energy_above_hull_meV_per_atom": 0, "magnetic_order": "none"}, "notes_on_the_results": {"notes": ["VASP then ran HSE06 on two of the defect's structures and on the perfect cell, with the atoms held. Those are the states that were stable in r²SCAN or might become so, and the hybrid hasn't tested any other charge. The valence-band top is the perfect cell's highest level, moved by r²SCAN's step from its k-point to the true top, and the gap of 5.5 eV is HSE06's by our DFT code.", "As the Fermi level rises through the gap, the defect's charge seems to go from +1 to −1. (+1/−1) isn't settled: at a charge of 0, the search for a trapped electron found only one that has at most a quarter of its orbital on any one atom, and whose depth this method can't give. Such a carrier can still be a small polaron that one atom shares with its neighbours. By r²SCAN or r²SCAN+rVV10, with the self-interaction taken out, most that we examined had over two thirds of their orbital on seven atoms. Whatever that state's energy, the charges +1 and −1 cross 4.90 eV above the valence-band top and 0.58 eV below the conduction-band bottom, so the donor level is at least that deep. The charge of −1 may not be stable at all, since the state at a charge of 0 may lie lower.", "Counting from the valence-band top, the study from r²SCAN's energies, in the same gap, has (+1/−1) unsettled at 4.80 eV. Not all of that study's levels are settled.", "At a charge of +1, it has 4 O at 1.79 to 1.82 Å, where Zn had 4 O at 1.97 Å. At a charge of −1, it has 4 O at 1.68 to 1.82 Å, where Zn had 4 O at 1.97 Å, and lies 0.3 Å off the site, and one O atom has moved 1.2 Å off its site.", "HSE06 often makes so wide a gap too narrow, by a few tenths of an eV or, in the widest, by over 2 eV, so levels may lie further from one edge or both than is given, and one just inside the true gap may be missed."], "on_the_method": {"known_error": "Twenty donors' levels were 0.13 eV from measured ones on average, but the eight deeper than 0.1 eV were 0.3 off and the worst 1.2."}}, "run_times": {"this_property": ["Our DFT code, r²SCAN single point (23 atoms, 4×4×4 k-mesh): 10 s on 4 vCPUs (AMD EPYC).", "Our DFT code, HSE06 single point with band energies (23 atoms, 3×3×3 k-mesh, bands at 1 k-point): 18 s on 16 vCPUs (AMD EPYC).", "Our DFT code, r²SCAN single point with band energies (23 atoms, 5×5×5 k-mesh, bands at 4 k-points): 12 s on 4 vCPUs (AMD EPYC).", "Our DFT code, r²SCAN DFPT Γ-point phonons, permittivity and Born charges with their ground state (23 atoms, 4×4×4 k-mesh, further k-points of its own for the field's response): 81 s on 4 vCPUs (AMD EPYC 9R45).", "pydefect, finite-size charge corrections, 17 runs: 1 to 4 s each on 4 vCPUs (AMD EPYC), summing to 40 s.", "Its runs, timed or not, include those on the perfect crystal, and the semilocal search for the defect's structures."]}}